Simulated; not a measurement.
{"series": "On oxides, a metal atom takes 4 OiPr", "what_changes": "the surface", "about": "These values are gathered from the members' own records, and the series may have further members that aren't given here. A pair of members is compared in the methods that have both. The methods disagree on it if two put it in opposite orders, each by more than any stated margin, and it's otherwise too close to tell if one is within that margin. Signs are counted likewise. A percentage is null where the mean size is within the margin. Agreement between methods doesn't show that they're right.", "quantities": [{"quantity": "the energy to take up the last ligand from its acid, in eV", "methods_and_checks": ["A model of a step in thermal atomic layer etching. Materials and reagents are varied systematically, so this pair needn't be a known or workable etch. Each value is the energy of its equation's right side less the left, so a large positive one is a very unfavourable step. What isn't in square brackets is a gas. Each gas is the one written molecule, though some would condense or form dimers, as those of Al and Ga do strongly. Plane-wave PAW DFT, with no zero-point terms. Learned potentials proposed the structures, r²SCAN+rVV10 converged them, and any other method is a single point on those. RPBE has no dispersion term, so can put a state that dispersion binds, as it does a large adsorbed molecule, far too high. This sort missed our check against whether acetylacetone etches oxide powders continuously, a little or not at all, which tests only an order. Over 9 cases, the energy of an atom's whole removal from one flat face in r²SCAN+rVV10 put 7 of 20 like pairs (35%) in the measured order, where the mark was 75% and chance gives 50%. So these energies alone don't tell which oxides an acid etches. No other acid was tested. Split afterwards, 4 of 6 pairs of one valence were right, but only 3 of the other 14. The likely reason is that these energies lack the entropy of the gas that is used up, and so favour a metal that takes more ligands. With two or more ligands on the atom, one search alone can miss a far lower form. "], "members": [{"member": "amorphous SiO₂ with 1.4 free OH per nm²", "note": "[Si with 3 OiPr, 3 H] + iPrOH → [Si with 4 OiPr, 4 H]. With 3 OiPr, 1 proton lies under the surface, and no way there was calculated. So that state's energy isn't that of binding on top. With 3 OiPr, 1 of the surface's own O has changed site. That state's energy includes this, on which the methods can differ much. With 3 OiPr, the Si atom has moved 2.2 Å from its site, and is already partly removed. With 4 OiPr, 1 of the surface's own O has changed site. That state's energy includes this, on which the methods can differ much. With 4 OiPr, the Si atom has moved 4.7 Å from its site, and is already partly removed. OiPr is isopropoxide. By a learned potential, the surface with 4 OiPr on its Si atom and 4 H on its O atoms is metastable by about 0.2 eV. The reacting Si is in a strained three-membered ring, so it's probably more reactive than most of a silica surface. The whole face can rebuild to a lower form. Its own record lists a doubt.", "r²SCAN+rVV10": -0.56, "HSE06-D3(BJ)": -0.55, "rev-vdW-DF2": -0.51, "RPBE": 0.24, "ωB97M-V": -0.58}, {"member": "bare monoclinic HfO₂(-111)", "note": "No reliable value was found."}, {"member": "bare monoclinic ZrO₂(-111)", "note": "[Zr with 3 OiPr, 3 H] + iPrOH → [Zr with 4 OiPr, 4 H]. With 3 OiPr, 2 of the surface's own O have changed site. That state's energy includes this, on which the methods can differ much. With 3 OiPr, a ligand is mainly bonded to a neighbouring Zr atom. With 4 OiPr, the Zr atom has moved 2.4 Å from its site, and is already partly removed. OiPr is isopropoxide. By a learned potential, the surface with 3 OiPr on its Zr atom and 3 H on its O atoms is metastable by about 0.6 eV. Its own record lists a doubt.", "r²SCAN+rVV10": -0.73, "HSE06-D3(BJ)": -0.73, "rev-vdW-DF2": -0.83, "ωB97M-V": -0.59}, {"member": "bare rutile SnO₂(110)", "note": "[Sn with 3 OiPr, 3 H] + iPrOH → [Sn with 4 OiPr, 4 H]. With 3 OiPr, the Sn atom has moved 5.7 Å from its site, and is already partly removed. With 4 OiPr, the Sn atom has moved 6.2 Å from its site, and is already partly removed. OiPr is isopropoxide. By a learned potential, the surface with 3 OiPr on its Sn atom and 3 H on its O atoms is metastable by about 2.2 eV. Its own record lists a doubt.", "r²SCAN+rVV10": -0.19, "HSE06-D3(BJ)": -0.05, "rev-vdW-DF2": -0.09, "RPBE": 1.06, "ωB97M-V": -0.14}, {"member": "bare rutile TiO₂(110)", "note": "[Ti with 3 OiPr, 3 H] + iPrOH → [Ti with 4 OiPr, 4 H]. With 3 OiPr, the Ti atom has moved 5.2 Å from its site, and is already partly removed. With 4 OiPr, 1 of the surface's own O has changed site. That state's energy includes this, on which the methods can differ much. With 4 OiPr, the Ti atom has moved 5.4 Å from its site, and is already partly removed. OiPr is isopropoxide. By a learned potential, the surface with 4 OiPr on its Ti atom and 4 H on its O atoms is metastable by about 0.4 eV. Its own record lists a doubt.", "r²SCAN+rVV10": -0.4, "HSE06-D3(BJ)": -0.33, "rev-vdW-DF2": -0.18, "ωB97M-V": -0.45}]}, {"quantity": "the energy for the atom to leave with its ligands, in eV", "methods_and_checks": ["A model of a step in thermal atomic layer etching. Materials and reagents are varied systematically, so this pair needn't be a known or workable etch. Each value is the energy of its equation's right side less the left, so a large positive one is a very unfavourable step. What isn't in square brackets is a gas. Each gas is the one written molecule, though some would condense or form dimers, as those of Al and Ga do strongly. Plane-wave PAW DFT, with no zero-point terms. Learned potentials proposed the structures, r²SCAN+rVV10 converged them, and any other method is a single point on those. RPBE has no dispersion term, so can put a state that dispersion binds, as it does a large adsorbed molecule, far too high. This sort missed our check against whether acetylacetone etches oxide powders continuously, a little or not at all, which tests only an order. Over 9 cases, the energy of an atom's whole removal from one flat face in r²SCAN+rVV10 put 7 of 20 like pairs (35%) in the measured order, where the mark was 75% and chance gives 50%. So these energies alone don't tell which oxides an acid etches. No other acid was tested. Split afterwards, 4 of 6 pairs of one valence were right, but only 3 of the other 14. The likely reason is that these energies lack the entropy of the gas that is used up, and so favour a metal that takes more ligands. With two or more ligands on the atom, one search alone can miss a far lower form. "], "members": [{"member": "amorphous SiO₂ with 1.4 free OH per nm²", "note": "[Si with 4 OiPr, 4 H] → [vacancy, 4 H] + Si(OiPr)₄. With 4 OiPr, 1 of the surface's own O has changed site. That state's energy includes this, on which the methods can differ much. With 4 OiPr, the Si atom has moved 4.7 Å from its site, and is already partly removed. Around the vacancy, 1 proton lies under the surface, and no way there was calculated. So that state's energy isn't that of binding on top. Around the vacancy, 1 of the surface's own O has changed site. That state's energy includes this, on which the methods can differ much. By a learned potential, the surface without its Si atom and with 4 H in its place is metastable by about 1.1 eV. The reacting Si is in a strained three-membered ring, so it's probably more reactive than most of a silica surface. The whole face can rebuild to a lower form. Its own record lists a doubt.", "r²SCAN+rVV10": 1.6, "HSE06-D3(BJ)": 1.64, "rev-vdW-DF2": 1.41, "RPBE": -0.62, "ωB97M-V": 1.67}, {"member": "bare monoclinic HfO₂(-111)", "note": "[Hf with 4 OiPr, 4 H] → [vacancy, 4 H] + Hf(OiPr)₄. With 4 OiPr, the Hf atom has moved 2.4 Å from its site, and is already partly removed. Its own record lists a doubt.", "r²SCAN+rVV10": 4.66, "HSE06-D3(BJ)": 4.73, "rev-vdW-DF2": 3.87, "RPBE": 0.31, "ωB97M-V": 4.88}, {"member": "bare monoclinic ZrO₂(-111)", "note": "[Zr with 4 OiPr, 4 H] → [vacancy, 4 H] + Zr(OiPr)₄. With 4 OiPr, the Zr atom has moved 2.4 Å from its site, and is already partly removed. By a learned potential, the surface with 4 OiPr on its Zr atom and 4 H on its O atoms is metastable by about 0.4 eV. Its own record lists a doubt.", "r²SCAN+rVV10": 4.45, "HSE06-D3(BJ)": 4.59, "rev-vdW-DF2": 3.73, "RPBE": 0.17, "ωB97M-V": 4.69}, {"member": "bare rutile SnO₂(110)", "note": "[Sn with 4 OiPr, 4 H] → [vacancy, 4 H] + Sn(OiPr)₄. With 4 OiPr, the Sn atom has moved 6.2 Å from its site, and is already partly removed. By a learned potential, the surface with 4 OiPr on its Sn atom and 4 H on its O atoms is metastable by about 1.5 eV. Its own record lists a doubt.", "r²SCAN+rVV10": 3.92, "HSE06-D3(BJ)": 3.84, "rev-vdW-DF2": 3.14, "RPBE": -0.16, "ωB97M-V": 4.1}, {"member": "bare rutile TiO₂(110)", "note": "[Ti with 4 OiPr, 4 H] → [vacancy, 4 H] + Ti(OiPr)₄. With 4 OiPr, 1 of the surface's own O has changed site. That state's energy includes this, on which the methods can differ much. With 4 OiPr, the Ti atom has moved 5.4 Å from its site, and is already partly removed. By a learned potential, the surface with 4 OiPr on its Ti atom and 4 H on its O atoms is metastable by about 0.4 eV. Its own record lists a doubt.", "r²SCAN+rVV10": 3.01, "HSE06-D3(BJ)": 3.2, "rev-vdW-DF2": 2.39, "ωB97M-V": 3.2}]}, {"quantity": "the energy of the whole removal from this site, in eV", "methods_and_checks": ["A model of a step in thermal atomic layer etching. Materials and reagents are varied systematically, so this pair needn't be a known or workable etch. Each value is the energy of its equation's right side less the left, so a large positive one is a very unfavourable step. What isn't in square brackets is a gas. Each gas is the one written molecule, though some would condense or form dimers, as those of Al and Ga do strongly. Plane-wave PAW DFT, with no zero-point terms. Learned potentials proposed the structures, r²SCAN+rVV10 converged them, and any other method is a single point on those. RPBE has no dispersion term, so can put a state that dispersion binds, as it does a large adsorbed molecule, far too high. This sort missed our check against whether acetylacetone etches oxide powders continuously, a little or not at all, which tests only an order. Over 9 cases, the energy of an atom's whole removal from one flat face in r²SCAN+rVV10 put 7 of 20 like pairs (35%) in the measured order, where the mark was 75% and chance gives 50%. So these energies alone don't tell which oxides an acid etches. No other acid was tested. Split afterwards, 4 of 6 pairs of one valence were right, but only 3 of the other 14. The likely reason is that these energies lack the entropy of the gas that is used up, and so favour a metal that takes more ligands. With two or more ligands on the atom, one search alone can miss a far lower form. "], "members": [{"member": "amorphous SiO₂ with 1.4 free OH per nm²", "note": "[surface] + 4 iPrOH → [vacancy, 4 H] + Si(OiPr)₄. Around the vacancy, 1 proton lies under the surface, and no way there was calculated. So that state's energy isn't that of binding on top. Around the vacancy, 1 of the surface's own O has changed site. That state's energy includes this, on which the methods can differ much. By a learned potential, the surface without its Si atom and with 4 H in its place is metastable by about 1.1 eV. The reacting Si is in a strained three-membered ring, so it's probably more reactive than most of a silica surface. The whole face can rebuild to a lower form. Its own record lists a doubt.", "r²SCAN+rVV10": -3.09, "HSE06-D3(BJ)": -2.95, "rev-vdW-DF2": -2.8, "RPBE": -1.75, "ωB97M-V": -3.01}, {"member": "bare monoclinic HfO₂(-111)", "note": "[surface] + 4 iPrOH → [vacancy, 4 H] + Hf(OiPr)₄. Its own record lists a doubt.", "r²SCAN+rVV10": -0.72, "HSE06-D3(BJ)": -0.56, "rev-vdW-DF2": -0.77, "RPBE": -0.52, "ωB97M-V": -0.58}, {"member": "bare monoclinic ZrO₂(-111)", "note": "[surface] + 4 iPrOH → [vacancy, 4 H] + Zr(OiPr)₄. Its own record lists a doubt.", "r²SCAN+rVV10": -0.64, "HSE06-D3(BJ)": -0.48, "rev-vdW-DF2": -0.71, "RPBE": -0.56, "ωB97M-V": -0.57}, {"member": "bare rutile SnO₂(110)", "note": "[surface] + 4 iPrOH → [vacancy, 4 H] + Sn(OiPr)₄. Its own record lists a doubt.", "r²SCAN+rVV10": -0.63, "HSE06-D3(BJ)": -0.36, "rev-vdW-DF2": -0.55, "RPBE": 0.0, "ωB97M-V": -0.63}, {"member": "bare rutile TiO₂(110)", "note": "[surface] + 4 iPrOH → [vacancy, 4 H] + Ti(OiPr)₄. Its own record lists a doubt.", "r²SCAN+rVV10": -1.12, "HSE06-D3(BJ)": -0.81, "rev-vdW-DF2": -1.03, "RPBE": -0.26, "ωB97M-V": -1.1}], "agreement": {"margin": 0.03, "all methods but RPBE": {"on_each_member's_sign": {"agree": 5, "disagree": 0}, "on_each_pair's_order": {"agree": 7, "disagree": 2, "too_close_to_tell": 1}}, "all methods": {"on_each_member's_sign": {"agree": 4, "disagree": 0, "too_close_to_tell": 1}, "on_each_pair's_order": {"agree": 5, "disagree": 5}}, "HSE06-D3(BJ) against r²SCAN+rVV10": {"on_each_member's_sign": {"agree": 5, "disagree": 0}, "on_each_pair's_order": {"agree": 9, "disagree": 0, "too_close_to_tell": 1}, "mean_difference": 0.208, "mean_absolute_difference_as_percent_of_the_mean_size": 16.8, "mean_absolute_difference_in_changes_between_members_as_percent_of_their_mean_size": 8.3}, "rev-vdW-DF2 against r²SCAN+rVV10": {"on_each_member's_sign": {"agree": 5, "disagree": 0}, "on_each_pair's_order": {"agree": 9, "disagree": 0, "too_close_to_tell": 1}, "mean_difference": 0.068, "mean_absolute_difference_as_percent_of_the_mean_size": 9.4, "mean_absolute_difference_in_changes_between_members_as_percent_of_their_mean_size": 15.9}, "ωB97M-V against r²SCAN+rVV10": {"on_each_member's_sign": {"agree": 5, "disagree": 0}, "on_each_pair's_order": {"agree": 7, "disagree": 1, "too_close_to_tell": 2}, "mean_difference": 0.062, "mean_absolute_difference_as_percent_of_the_mean_size": 5.0, "mean_absolute_difference_in_changes_between_members_as_percent_of_their_mean_size": 6.3}, "RPBE against r²SCAN+rVV10": {"on_each_member's_sign": {"agree": 4, "disagree": 0, "too_close_to_tell": 1}, "on_each_pair's_order": {"agree": 6, "disagree": 3, "too_close_to_tell": 1}, "mean_difference": 0.622, "mean_absolute_difference_as_percent_of_the_mean_size": 50.2, "mean_absolute_difference_in_changes_between_members_as_percent_of_their_mean_size": 58.9}}}, {"quantity": "the energy of the whole removal from the bulk crystal, in eV", "methods_and_checks": ["A model of a step in thermal atomic layer etching. Materials and reagents are varied systematically, so this pair needn't be a known or workable etch. Each value is the energy of its equation's right side less the left, so a large positive one is a very unfavourable step. What isn't in square brackets is a gas. Each gas is the one written molecule, though some would condense or form dimers, as those of Al and Ga do strongly. Plane-wave PAW DFT, with no zero-point terms. Learned potentials proposed the structures, r²SCAN+rVV10 converged them, and any other method is a single point on those. RPBE has no dispersion term, so can put a state that dispersion binds, as it does a large adsorbed molecule, far too high. This sort missed our check against whether acetylacetone etches oxide powders continuously, a little or not at all, which tests only an order. Over 9 cases, the energy of an atom's whole removal from one flat face in r²SCAN+rVV10 put 7 of 20 like pairs (35%) in the measured order, where the mark was 75% and chance gives 50%. So these energies alone don't tell which oxides an acid etches. No other acid was tested. Split afterwards, 4 of 6 pairs of one valence were right, but only 3 of the other 14. The likely reason is that these energies lack the entropy of the gas that is used up, and so favour a metal that takes more ligands. With two or more ligands on the atom, one search alone can miss a far lower form. "], "members": [{"member": "bare monoclinic HfO₂(-111)", "note": "[Hf's share of the crystal] + 4 iPrOH → Hf(OiPr)₄ + 2 H₂O. It doesn't depend on the face. Its own record lists a doubt.", "r²SCAN+rVV10": 1.79, "HSE06-D3(BJ)": 1.8, "rev-vdW-DF2": 1.4, "RPBE": 0.8, "ωB97M-V": 1.87}, {"member": "bare monoclinic ZrO₂(-111)", "note": "[Zr's share of the crystal] + 4 iPrOH → Zr(OiPr)₄ + 2 H₂O. It doesn't depend on the face. Its own record lists a doubt.", "r²SCAN+rVV10": 1.69, "HSE06-D3(BJ)": 1.74, "rev-vdW-DF2": 1.33, "RPBE": 0.66, "ωB97M-V": 1.75}, {"member": "bare rutile SnO₂(110)", "note": "[Sn's share of the crystal] + 4 iPrOH → Sn(OiPr)₄ + 2 H₂O. It doesn't depend on the face. Its own record lists a doubt.", "r²SCAN+rVV10": 1.88, "HSE06-D3(BJ)": 1.91, "rev-vdW-DF2": 1.48, "RPBE": 1.17, "ωB97M-V": 1.89}, {"member": "bare rutile TiO₂(110)", "note": "[Ti's share of the crystal] + 4 iPrOH → Ti(OiPr)₄ + 2 H₂O. It doesn't depend on the face. Its own record lists a doubt.", "r²SCAN+rVV10": 0.76, "HSE06-D3(BJ)": 0.9, "rev-vdW-DF2": 0.48, "RPBE": 0.17, "ωB97M-V": 0.8}], "agreement": {"margin": 0.03, "all methods but RPBE": {"on_each_member's_sign": {"agree": 4, "disagree": 0}, "on_each_pair's_order": {"agree": 5, "disagree": 0, "too_close_to_tell": 1}}, "all methods": {"on_each_member's_sign": {"agree": 4, "disagree": 0}, "on_each_pair's_order": {"agree": 5, "disagree": 0, "too_close_to_tell": 1}}, "HSE06-D3(BJ) against r²SCAN+rVV10": {"on_each_member's_sign": {"agree": 4, "disagree": 0}, "on_each_pair's_order": {"agree": 6, "disagree": 0}, "mean_difference": 0.0575, "mean_absolute_difference_as_percent_of_the_mean_size": 3.8, "mean_absolute_difference_in_changes_between_members_as_percent_of_their_mean_size": 11.8}, "rev-vdW-DF2 against r²SCAN+rVV10": {"on_each_member's_sign": {"agree": 4, "disagree": 0}, "on_each_pair's_order": {"agree": 6, "disagree": 0}, "mean_difference": -0.357, "mean_absolute_difference_as_percent_of_the_mean_size": 23.4, "mean_absolute_difference_in_changes_between_members_as_percent_of_their_mean_size": 11.3}, "ωB97M-V against r²SCAN+rVV10": {"on_each_member's_sign": {"agree": 4, "disagree": 0}, "on_each_pair's_order": {"agree": 5, "disagree": 0, "too_close_to_tell": 1}, "mean_difference": 0.0475, "mean_absolute_difference_as_percent_of_the_mean_size": 3.1, "mean_absolute_difference_in_changes_between_members_as_percent_of_their_mean_size": 6.6}, "RPBE against r²SCAN+rVV10": {"on_each_member's_sign": {"agree": 4, "disagree": 0}, "on_each_pair's_order": {"agree": 6, "disagree": 0}, "mean_difference": -0.83, "mean_absolute_difference_as_percent_of_the_mean_size": 54.2, "mean_absolute_difference_in_changes_between_members_as_percent_of_their_mean_size": 46.2}}}]}